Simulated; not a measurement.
{"formula": "CaAg2NpCl8", "space_group": "P2/m", "property": "Bader charges", "method": {"name": "r²SCAN+rVV10, with Bader's analysis of the density", "program": "our DFT code", "known_error": "In our tests on over 100 crystals, our DFT code's and VASP's mean charges of an element differed by 0.01 e in the median, and by about 0.3 e at most, in perchlorates, where our DFT code's match a calculation with all the electrons."}, "notes": ["Sites are numbered by element in the order of the structure's list, and are given only where an element's atoms differ by 0.05 e or more.", "A Bader charge is not an oxidation state: in a salt it's usually smaller, and in an alloy it also counts how the atoms share the space.", "Our own script averages the atoms' charges, and gives any maximum of the density on a bond between two like atoms of a non-metal or metalloid to those atoms.", "The values leave out spin–orbit coupling.", "The remaining notes are on the crystal's structure and ground state.", "A partly filled 5f shell has several states in r²SCAN, and a calculation can end in one that is up to 0.1 eV per atom above the lowest, with another gap and another ranking of the magnetic orders.", "The ground state's moments on neptunium are the spins alone, without the orbital moments that spin–orbit coupling brings. The real moments on neptunium, and their order, may be quite different, or they may vanish.", "r²SCAN puts the filled 5f levels of neptunium too high and the empty ones too low, so the real gap may be much wider than r²SCAN's, as it was by 1.5 to 2 eV in our tests of three dioxides.", "r²SCAN+rVV10 can choose the wrong magnetic order, or give one to a crystal that really has none."], "caution": "The crystal's structure or ground state is in some doubt; see the notes after the results.", "structure": {"cell": {"a": 6.113, "b": 8.129, "c": 6.397, "beta": 92.85}, "sites": [["Ag", "2i", 0, 0.2404, 0], ["Ca", "1g", 0.5, 0, 0.5], ["Np", "1h", 0.5, 0.5, 0.5], ["Cl", "2m", 0.2421, 0, 0.1584], ["Cl", "2n", 0.2409, 0.5, 0.1642], ["Cl", "4o", 0.264, 0.2632, 0.6537]], "relaxed_in": "r²SCAN+rVV10", "starting_structure": "a calculated one from the Alexandria database"}, "values": {"mean_charges_e": {"Ag": 0.66, "Ca": 1.6, "Np": 2.31, "Cl": -0.65}, "charges_of_unlike_sites_e": {"Cl1": -0.7, "Cl2": -0.6, "Cl3": -0.66}, "mean_basin_volumes_Å3": {"Ag": 19.4, "Ca": 13.3, "Np": 18.5, "Cl": 30.7}}, "ground_state": {"method": "r²SCAN+rVV10", "program": "our DFT code", "energy_above_hull_meV_per_atom": 32, "magnetic_order": "antiferromagnetic", "kind_of_order_is_decided_in_this_method": false}, "notes_on_the_results": {"notes": ["The remaining notes are on the crystal's structure and ground state.", "The crystal's relaxation began in space group P-1 with 12 atoms in the primitive cell, and ended within 0.03 Å of the higher symmetry of space group P2/m.", "The crystal's strongest bonds, judged by their lengths, formed layers before its relaxation, and now form a three-dimensional network.", "The magnetic order is undecided, since the lowest states are too close to rank with confidence.", "The gap depends on the order: in r²SCAN+rVV10 and on the same k-points, another state, with a net moment of 3.0 μB per formula unit, has a gap that is 0.10 eV narrower."]}, "run_times": {"this_property": ["Our DFT code, r²SCAN+rVV10 single point with Bader charges (24 atoms, 72 k-points, spin-polarised): 11 min on 16 vCPUs (Intel Xeon)."]}}